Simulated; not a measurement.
{"formula": "Li3CoGa3O8", "space_group": "R-3m", "property": "refractive index and optical absorption", "method": {"name": "r²SCAN+U by independent particles, moved to HSE06's gap, without excitons, local fields, phonons or spin–orbit coupling", "program": "dft", "known_error": "We have no test on magnets, and in our tests on 54 other crystals with direct gaps over 1.2 eV, it missed the refractive index measured below the gap by 3% on average."}, "notes": ["In a magnet one shift for all transitions is crude, and those within an ion's own shell, which colour many such crystals, are missing.", "The onsets share the error of HSE06's gap. In our tests on 44 magnetic insulators of 3d metals, HSE06 missed the measured gap, mostly an edge of absorption, by 0.7 eV on average, and was usually too wide.", "The remaining notes are on the crystal's structure and ground state.", "In our tests on oxides, the gap in r²SCAN with a U missed measured ones by 0.5 eV on average, and was about as often too wide as too narrow.", "r²SCAN+U can choose the wrong magnetic order, or give one to a crystal that really has none."], "caution": "Some of these results are doubtful; see the notes after them.", "structure": {"cell": {"a": 5.78, "c": 14.356}, "sites": [["Li", "9d", 0.5, 0, 0.5], ["Co", "3a", 0, 0, 0], ["Ga", "9e", 0.5, 0, 0], ["O", "6c", 0, 0, 0.2593], ["O", "18h", 0.1582, 0.8418, 0.0713]], "relaxed_in": "r²SCAN+U (U = 2.3 eV on Co)", "starting_structure": "a calculated one from the Alexandria database"}, "values": {"refractive_index_at_long_wavelengths": 2.03, "electronic_permittivity": 4.12, "refractive_index_at_589_nm": 2.11, "refractive_index_at_589_nm_by_polarisation": {"across c": 2.17, "along c": 1.98}, "birefringence_at_long_wavelengths": 0.159, "birefringence_at_589_nm": 0.188, "abbe_number": 16, "onset_of_direct_absorption_at_1_per_μm_eV": 3.5, "onset_above_band_gap_eV": 0.27, "onset_of_direct_absorption_at_10_per_μm_eV": 3.85, "direct_absorption_at_589_nm_per_μm": 0, "efficiency_of_an_ideal_solar_cell_0.5_μm_thick_by_direct_absorption_percent": 1.4}, "ground_state": {"method": "r²SCAN+U", "program": "dft", "energy_above_hull_meV_per_atom": 53, "magnetic_order": "antiferromagnetic", "kind_of_order_is_decided_in_this_method": false}, "notes_on_the_results": {"notes": ["Every transition is moved up by 1.16 eV, which makes the least direct gap 3.24 eV, as in HSE06. That is also its band gap, to within 0.02 eV.", "The transition across r²SCAN+U's least direct gap is forbidden or nearly so: its Kane energy 2|p|²/m is under 0.01 eV. No transition at that point up to 3.0 eV higher has a mean Kane energy of 1 eV.", "The polarisations' onsets lie close together: their spread, from where one reaches 1 per μm to where all do, is 0.02 eV.", "Up to 10 eV, the mean ε₂, smoothed by 0.1 eV, has peaks of 3.4 at 4.3 eV, 4.3 at 5.2 eV and 2.1 at 9.2 eV.", "The order of its spins splits polarisations that the given structure makes alike, so the spread of the onsets is unsure, and the birefringence may owe something to that order.", "The remaining notes are on the crystal's structure and ground state.", "The magnetic order is undecided, since the lowest states are too close to rank with confidence.", "The gap depends on the order: in r²SCAN+U and on the same k-points, another state, with a net moment of 1.0 μB per formula unit, has a gap that is 0.19 eV narrower."]}, "run_times": {"this_property": ["HSE06 single point with band energies (30 atoms, 24 k-points, bands at 6 k-points, spin-polarised): 1.9 min on 16 vCPUs (Intel Xeon).", "r²SCAN+U single point with independent-particle optics (30 atoms, 216 k-points, 193 bands, k·p interpolation between the k-points, spin-polarised): 4.0 min on 16 vCPUs (Intel Xeon).", "r²SCAN+U single point with independent-particle optics (30 atoms, 216 k-points, 1 k-point for the optics, 49 empty bands, spin-polarised): 2.1 min on 16 vCPUs (Intel Xeon).", "Together these used 2.1 vCPU-hours."]}}